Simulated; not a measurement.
{"formula": "Pd6Sn2P", "space_group": "P-62m", "property": "electron–phonon coupling and superconductivity", "method": {"name": "An attempt at harmonic phonons and their coupling to the electrons by linear response in r²SCAN, without spin–orbit coupling", "program": "dft", "known_error": "In our tests, several metals that have been made had an imaginary phonon in PBEsol, and of the 48 that didn't, three had one in r²SCAN."}, "structure": {"cell": {"a": 6.979, "c": 3.43}, "sites": [["Pd", "3f", 0.2453, 0, 0], ["Pd", "3g", 0.6153, 0, 0.5], ["Sn", "2c", "1/3", "2/3", 0], ["P", "1b", 0, 0, 0.5]], "relaxed_in": "r²SCAN", "starting_structure": "a calculated one from the Alexandria database"}, "values": {"electron_phonon_coupling_lambda": null, "superconducting_temperature_K": null}, "ground_state": {"method": "r²SCAN", "program": "dft", "energy_above_hull_meV_per_atom": 4, "magnetic_order": "none"}, "notes_on_the_results": {"notes": ["No value is given. In r²SCAN it has an imaginary harmonic phonon, of 1.5i meV at q = (0.5, 0, 0.5) in the reciprocal axes of the cell that is given, which is small enough to be an error of the meshes or the functional. In that phonon, Pd has 67% of the atoms' mean square displacement and P 29%. That displacement is 56% in the plane of a and b and 44% along c. Of the mean square motion between Pd and its nearest neighbours (P, Pd and Sn), 16% is along the bonds and the rest across them. The interpolated phonons have a larger imaginary one, of 2.2i meV, which may be a real instability or the interpolation's fault. There were 2 runs, in which the phonons' mesh, the k-points and the Fermi surface's mesh stood for supercells of the following widths. At 14, 28 and 83 Å, a calculated phonon was imaginary, at 2.2i meV. At 14, 41 and 83 Å, a calculated phonon was imaginary, at 1.5i meV. No larger mesh was tried, by our limits on a calculation's memory and time."]}, "run_times": {"this_property": ["r²SCAN single point, 2 runs (9 atoms): 12 s (112 k-points) and 23 s (686 k-points) on 4 vCPUs (Intel Xeon).", "r²SCAN relaxation (9 atoms, 297 k-points, 5 steps): 32 s on 4 vCPUs (Intel Xeon).", "r²SCAN DFPT electron–phonon coupling with its ground state, Boltzmann resistivity and Eliashberg equations, completed despite an imaginary phonon, 2 runs (9 atoms, 16-point q-mesh, 3,456-point fine k- and q-mesh): 7.3 min (128 k-points) and 9.0 min (432 k-points) on 60 vCPUs (Intel Xeon).", "Together these used 16 vCPU-hours."]}}